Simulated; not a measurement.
{"formula": "Hf3ZrO8", "space_group": "P-1", "property": "relaxed structure and formation energy", "method": {"name": "r²SCAN", "program": "dft", "known_error": "On oxides and halides in our tests, it missed measured formation enthalpies by 0.07 eV per atom and volumes by 1% on average. Its competing phases and elements may have used one too. Put on one zero, their energies agreed within 0.13 meV per atom in nine of ten, but about one magnetic run in fifty ended in another state."}, "notes": ["A learned potential took the relaxation's first steps, and DFT finished it. No distortion of lower symmetry was looked for, except any that an order of spins or orbitals brings, so the crystal may be unstable against one.", "The values with spin–orbit coupling rest on a further run, with no atom moved. All the others leave it out.", "The hull is built from a list of measured and predicted phases of these elements, in the same method. Most of those were relaxed by a learned potential and then loosely by DFT, which in a few left the potential's cell as it was.", "In our tests the cohesive energies of 22 transition metals missed by 0.4 eV per atom on average, and a compound carries its elements' errors in proportion.", "A label such as Hf1 counts that element's sites, in the structure's order.", "The formation energy is relative to hcp Hf, ω-Zr (lower in r²SCAN than its usual form) and O₂ molecules.", "Our list of phases has no other structure of this formula, so none was compared.", "The gap in r²SCAN is typically 20 to 30% too narrow, by our tests."], "structure": {"cell": {"a": 5.124, "b": 5.304, "c": 10.385, "alpha": 89.94, "beta": 89.92, "gamma": 80.54}, "sites": [["Hf", "2i", 0.2232, 0.2082, 0.4791], ["Hf", "2i", 0.2236, 0.2084, 0.9794], ["Hf", "2i", 0.2244, 0.7089, 0.7712], ["Zr", "2i", 0.224, 0.7088, 0.2711], ["O", "2i", 0.0497, 0.9791, 0.1281], ["O", "2i", 0.0504, 0.4769, 0.1206], ["O", "2i", 0.0526, 0.9777, 0.6284], ["O", "2i", 0.0536, 0.4797, 0.6207], ["O", "2i", 0.4289, 0.3458, 0.8335], ["O", "2i", 0.4303, 0.342, 0.3333], ["O", "2i", 0.4306, 0.844, 0.4175], ["O", "2i", 0.4314, 0.8451, 0.9164]], "relaxed_in": "r²SCAN", "before_relaxation": {"source": "an ordered model of a disordered alloy, made by putting other elements into a structure from the Materials Project or the Crystallography Open Database and relaxing it with the learned potential PET-OMat", "space_group": "P-1", "cell": {"a": 5.158, "b": 5.341, "c": 10.398, "alpha": 89.92, "beta": 89.88, "gamma": 80.15}, "sites": [["Hf", "2i", 0.2235, 0.2074, 0.4787], ["Hf", "2i", 0.2242, 0.2076, 0.979], ["Hf", "2i", 0.2249, 0.7084, 0.7717], ["Zr", "2i", 0.2247, 0.708, 0.2715], ["O", "2i", 0.0477, 0.9785, 0.1276], ["O", "2i", 0.0488, 0.4758, 0.1208], ["O", "2i", 0.0517, 0.9765, 0.6279], ["O", "2i", 0.053, 0.4791, 0.621], ["O", "2i", 0.4325, 0.3518, 0.8372], ["O", "2i", 0.4342, 0.3473, 0.3369], ["O", "2i", 0.4345, 0.8499, 0.4141], ["O", "2i", 0.436, 0.8512, 0.9126]]}}, "values": {"formation_energy_eV_per_atom": -3.787, "energy_above_hull_meV_per_atom": 0, "cohesive_energy_eV_per_atom": 7.75, "band_gap_eV": 4.43, "gap_is_direct": false, "least_direct_gap_eV": 4.49, "density_g_per_cm3": 9.0, "volume_Å3_per_atom": 11.6, "magnetic_order": "none", "formation_energy_with_spin_orbit_eV_per_atom": -3.783, "band_gap_with_spin_orbit_eV": 4.43, "least_direct_gap_with_spin_orbit_eV": 4.49, "dimensions_of_bonding": 3, "is_polar": false, "nearest_neighbours_Å": {"Hf–O": 2.04, "Zr–O": 2.05}, "neighbours": {"Hf1, Hf2 and Hf3": "7 O at 2.04 to 2.25 Å", "Zr": "7 O at 2.05 to 2.26 Å", "O1 and O4": "1 Zr at 2.15 to 2.18 Å and 3 Hf at 2.14 to 2.25 Å", "O2 and O3": "3 Hf at 2.13 to 2.25 Å and 1 Zr at 2.26 Å", "O5 and O7": "2 Hf at 2.04 to 2.14 Å and 1 Zr at 2.05 to 2.06 Å", "O6": "2 Hf at 2.04 and 2.05 Å and 1 Zr at 2.16 Å", "O8": "3 Hf (1 at 2.04, 1 at 2.05 and 1 at 2.15 Å)"}, "shortest_distances_of_other_pairs_Å": {"Hf–Zr": 3.32, "Hf–Hf": 3.32}, "lowest_mixture_of_other_formulas": [{"formula": "HfO2", "space_group": "P2_1/c", "share_of_atoms": 0.75, "formation_energy_eV_per_atom": -3.802, "structure_is_from": "the Materials Project"}, {"formula": "ZrO2", "space_group": "P2_1/c", "share_of_atoms": 0.25, "formation_energy_eV_per_atom": -3.742, "structure_is_from": "the Materials Project"}], "energy_above_that_mixture_meV_per_atom": 0}, "notes_on_the_results": {"notes": ["Through its 7 O, Hf1 shares edges with 4 Hf and 3 Zr, and corners with 3 Hf and 1 Zr. Through its 7 O, Hf2 shares edges with 6 Hf and 1 Zr, and corners with 1 Hf and 3 Zr. Through its 7 O, Hf3 shares edges with 4 Hf and 3 Zr, and corners with 4 Hf. Through its 7 O, Zr shares edges with 7 Hf, and corners with 4 Hf.", "No moments survive from a start with parallel spins.", "The band gap is indirect, from Γ to the zone-boundary point k = (0.5, 0, 0). The least direct gap lies at a point near k = (0.45, −0.13, 0.01). Here k is in the reciprocal axes of the conventional cell."]}, "run_times": {"relaxation_and_ground_state": ["The learned potential PET-MAD, first guess at the structure, which DFT may not use (24 atoms): 10 s on 4 vCPUs (Intel Xeon).", "r²SCAN single point, 2 runs (24 atoms): 13 s (40 k-points, spin-polarised) and 21 s (144 k-points) on 16 vCPUs (AMD EPYC).", "r²SCAN single point (24 atoms, 24 k-points): 13 s on 4 vCPUs (AMD EPYC).", "r²SCAN relaxation (24 atoms, 40 k-points, 6 steps): 14 s on 16 vCPUs (AMD EPYC).", "r²SCAN single point with band energies, 4 runs (24 atoms, 40 k-points): from 7 s (bands at 15 k-points) to 18 s (bands at 130 k-points) on 16 vCPUs (AMD EPYC), summing to 43 s.", "r²SCAN+SOC single point with band energies (24 atoms, 24 k-points, bands at 15 k-points): 27 s on 16 vCPUs (AMD EPYC).", "Together these used 33 vCPU-minutes."]}}